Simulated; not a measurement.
{"formula": "MgGa2O4", "space_group": "Cm", "property": "band gap", "method": {"name": "HSE06, without phonons or spin–orbit coupling, but for the values that name the coupling", "program": "dft", "known_error": "In our tests on crystals other than halides to which it gave 4 to 6 eV, HSE06 missed 14 measured band gaps by 0.4 eV on average, nearly always too narrow, and 28 edges of absorption by as much, either way."}, "caution": "The crystal's structure or ground state is in some doubt; see the notes after the results.", "structure": {"cell": {"a": 10.126, "b": 5.892, "c": 19.389, "beta": 99.95}, "sites": [["Mg", "2a", 0, 0, 0], ["Mg", "2a", 0.0271, 0, 0.5907], ["Mg", "2a", 0.1508, 0, 0.4664], ["Mg", "2a", 0.2497, 0, 0.7463], ["Mg", "2a", 0.2758, 0, 0.3418], ["Mg", "2a", 0.4001, 0, 0.2169], ["Mg", "2a", 0.5268, 0, 0.0931], ["Mg", "2a", 0.7783, 0, 0.8422], ["Ga", "2a", 0.0495, 0, 0.1835], ["Ga", "2a", 0.3009, 0, 0.9371], ["Ga", "2a", 0.5017, 0, 0.4983], ["Ga", "2a", 0.5516, 0, 0.6868], ["Ga", "2a", 0.6517, 0, 0.9706], ["Ga", "2a", 0.7518, 0, 0.2516], ["Ga", "2a", 0.8002, 0, 0.433], ["Ga", "2a", 0.9022, 0, 0.7199], ["Ga", "4b", 0.0238, 0.244, 0.8421], ["Ga", "4b", 0.0258, 0.2501, 0.3416], ["Ga", "4b", 0.2751, 0.2472, 0.5904], ["Ga", "4b", 0.2747, 0.2528, 0.093], ["O", "2a", 0.0791, 0, 0.7817], ["O", "2a", 0.0852, 0, 0.2834], ["O", "2a", 0.2159, 0, 0.1511], ["O", "2a", 0.2174, 0, 0.6434], ["O", "2a", 0.3359, 0, 0.0346], ["O", "2a", 0.3372, 0, 0.5315], ["O", "2a", 0.4664, 0, 0.3998], ["O", "2a", 0.4697, 0, 0.9034], ["O", "2a", 0.5843, 0, 0.2834], ["O", "2a", 0.586, 0, 0.7851], ["O", "2a", 0.7162, 0, 0.1538], ["O", "2a", 0.7208, 0, 0.6533], ["O", "2a", 0.8268, 0, 0.0335], ["O", "2a", 0.8352, 0, 0.5338], ["O", "2a", 0.9672, 0, 0.4013], ["O", "2a", 0.9674, 0, 0.8978], ["O", "4b", 0.0969, 0.2435, 0.5315], ["O", "4b", 0.102, 0.2707, 0.0325], ["O", "4b", 0.204, 0.2414, 0.4015], ["O", "4b", 0.2045, 0.2635, 0.904], ["O", "4b", 0.348, 0.2409, 0.2832], ["O", "4b", 0.351, 0.2681, 0.7807], ["O", "4b", 0.4534, 0.2419, 0.1516], ["O", "4b", 0.4552, 0.2638, 0.6536]], "relaxed_in": "r²SCAN", "starting_structure": "a calculated one from the Materials Project"}, "values": {"band_gap_eV": 4.46, "gap_type": "direct", "valence_top_at": "Γ", "conduction_bottom_at": "Γ", "least_direct_gap_eV": 4.46, "band_gap_with_spin_orbit_eV": 4.46}, "ground_state": {"method": "r²SCAN", "program": "dft", "energy_above_hull_meV_per_atom": 17, "band_gap_eV": 3.38, "magnetic_order": "none"}, "notes_on_the_results": {"notes": ["Spin–orbit coupling doesn't change the gap in r²SCAN on this structure, and so is taken not to change HSE06's.", "The remaining notes are on the crystal's structure and ground state.", "The crystal lies 17 meV per atom above another structure of this formula, one from OQMD in space group P4_122."]}, "run_times": {"this_property": ["HSE06 single point with band energies (56 atoms, 12 k-points, bands at 4 k-points): 94 s on 32 vCPUs (Intel Xeon).", "r²SCAN+SOC single point with band energies (56 atoms, 16 k-points, with a search for the band edges over many further k-points): 7.5 min on 16 vCPUs (Intel Xeon).", "Together these used 2.8 vCPU-hours.", "Of these, the runs added for a study of the band edges with spin–orbit coupling (methods run: r²SCAN+SOC) used 2.0 vCPU-hours.", "A calculation may also rest on runs that weren't added for it."]}}